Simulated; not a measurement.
{"material": "amorphous C₄₅H₂₉Si₂₆ at 1.862 g/cm³", "family": "covalent amorphous films", "design": {"base": "C", "second": "H", "second_percent": 29, "third": "Si", "third_percent": 26, "fourth": null, "fourth_percent": 0, "packing": 77}, "nominal_atomic_percent": {"C": 45.0, "H": 29.0, "Si": 26.0}, "method": "One cell of this glass, which learned potentials quenched from the melt and DFT then relaxed. One cell's values scatter about the glass's. Springs hindered gas molecules from forming while it was hot, and where there is Si they also hinder any O from bonding to C or H. The density is an input. So fast a quench leaves far more dangling bonds than a real film has, and the composition may really crystallise or unmix. VASP then calculated the cells in r²SCAN+rVV10 at one k-point, without spin. A cell counts as relaxed if no force is over 0.15 eV/Å. A learned potential proposes how the ions follow a strain or a field, and directions in which it slides are pinned. That can leave one cell's modulus a fifth too high. The moduli are Voigt's averages, an upper bound. Neighbours are counted within 0.4 Å of the sum of their covalent radii but not across four-membered rings, and their means are over the atoms other than hydrogen. The mean bond length averages each kind of bond's median, and leaves out bonds to hydrogen. The formation energy is from the elements' crystals and molecules, whose runs had their own cutoff and k-meshes, with no correction. The electrons' responses are plain r²SCAN's. The spectrum is of independent electrons on a finer mesh, with the empty bands raised by HSE06's shift. The index is at 633 nm, from ε∞ in a finite field, with that spectrum's dispersion. A defect's absorption can pull a cell's index below √ε∞.", "check_against_measurements": {"summary": "Against measurements on deposited films, at their measured densities, this method's mean error, and its root-mean-square error in a change, were: Young's modulus 15% high and 31% (9 cases, and 4 with no value); index 31% high and 76% (10 cases, and 7 with no value); dielectric constant κ 4% low and 23% (13 cases, and 1 with no value). Over amorphous materials of all sorts, they were 1% high and 2% for 50 bond lengths, and 1% high and 13% for 53 coordination numbers. The index did no better than predicting no change. No formation energy or thermal conductivity was compared.", "properties": {"Young's modulus": {"bar": "missed, with an error in a change of 31%, against a bar of 22% and 143% for predicting no change", "least_change_taken_as_resolved": "37%"}, "dielectric constant κ": {"bar": "missed, with an error in a change of 23%, against a bar of 15% and 40% for predicting no change", "least_change_taken_as_resolved": "27%"}, "mean bond length": {"bar": "missed, with an error in a change of 2.7% among films, against a bar of 2% and 22% for predicting no change", "least_change_taken_as_resolved": "4%"}, "mean coordination number": {"bar": "missed, with an error in a change of 13% (15% among films), against a bar of 10% and 69% for predicting no change", "least_change_taken_as_resolved": "17%"}}, "failed": {"refractive index": "an error in a change of 76%, against a bar of 3.5% and 18% for predicting no change"}}, "atoms_in_the_cell": {"C": 55, "H": 36, "Si": 32}, "density_g_per_cm3": 1.862, "mean_coordination": 4.0, "mean_bond_length_angstrom": 1.861, "formation_energy_ev_per_atom": 0.172, "pressure_gpa": -2.496, "failures": ["It gave no elastic constants. The learned potential, which proposes the ions' moves, kept sliding into other minima."], "structure_from_the_learned_potential": {"cubic_cell_side_angstrom": 11.248, "positions_angstrom": {"C": [[1.082, 3.21, 6.568], [7.04, 3.273, 10.247], [6.995, 3.031, 5.023], [9.109, 10.441, 0.431], [4.912, 11.001, 6.253], [6.503, 5.147, 3.578], [11.018, 4.229, 9.098], [9.621, 11.14, 6.777], [7.972, 2.243, 1.074], [10.107, 11.047, 1.431], [2.672, 3.798, 8.975], [0.779, 0.957, 5.32], [4.222, 2.988, 5.196], [8.828, 4.223, 7.934], [2.22, 5.076, 4.611], [1.073, 9.545, 6.924], [9.075, 0.202, 5.319], [9.169, 3.114, 6.924], [8.127, 4.143, 10.964], [9.96, 8.37, 8.254], [7.017, 1.885, 6.022], [7.56, 0.58, 5.38], [9.22, 7.102, 8.537], [10.332, 10.333, 2.869], [3.709, 1.74, 10.943], [1.512, 8.114, 3.547], [7.212, 1.822, 11.085], [6.313, 5.681, 7.935], [0.986, 2.545, 5.224], [5.158, 2.858, 7.983], [7.48, 8.845, 6.814], [10.115, 8.118, 5.004], [7.257, 9.307, 4.117], [9.374, 3.347, 5.456], [8.186, 6.332, 5.759], [2.888, 4.85, 7.8], [0.17, 0.298, 0.747], [10.44, 7.266, 2.12], [2.418, 2.15, 2.622], [11.042, 5.897, 2.553], [8.299, 3.414, 4.59], [0.739, 1.237, 8.48], [0.624, 2.905, 0.091], [9.55, 1.648, 9.65], [1.616, 5.989, 10.713], [7.842, 2.301, 7.217], [5.526, 5.528, 6.606], [10.56, 2.071, 2.945], [5.356, 2.882, 2.064], [7.798, 10.842, 8.946], [6.069, 3.878, 1.113], [0.003, 6.15, 6.638], [5.731, 3.86, 10.796], [10.158, 5.146, 3.563], [7.738, 3.722, 1.207]], "H": [[2.107, 8.573, 2.751], [6.04, 5.994, 3.077], [3.28, 5.797, 8.188], [4.985, 6.444, 6.326], [6.728, 10.689, 8.819], [1.964, 8.417, 4.491], [5.799, 4.877, 1.436], [10.904, 3.398, 0.304], [2.751, 1.287, 10.683], [4.53, 10.541, 7.168], [4.415, 0.914, 11.051], [7.16, 0.652, 4.346], [3.243, 5.486, 4.663], [5.638, 6.012, 8.733], [10.826, 7.568, 1.14], [2.748, 1.163, 2.981], [3.247, 4.1, 0.969], [8.282, 9.943, 0.955], [4.145, 10.837, 5.49], [0.893, 10.725, 0.682], [6.622, 8.919, 3.325], [1.626, 6.605, 9.81], [1.581, 9.364, 7.876], [0.848, 6.385, 0.122], [5.745, 4.922, 10.522], [11.165, 5.269, 1.663], [9.544, 9.668, 11.035], [1.698, 0.462, 4.985], [7.929, 5.207, 10.772], [2.58, 6.095, 11.206], [6.203, 1.477, 0.063], [5.825, 1.892, 1.997], [9.353, 7.189, 1.99], [1.861, 9.575, 6.171], [2.535, 6.031, 2.139], [10.708, 8.637, 9.012]], "Si": [[10.62, 0.595, 4.135], [5.588, 3.458, 3.873], [3.639, 2.722, 1.343], [2.52, 3.145, 4.322], [6.845, 5.206, 5.344], [8.244, 8.15, 5.246], [8.619, 10.537, 3.664], [0.758, 1.901, 1.7], [1.506, 5.018, 6.44], [6.6, 10.174, 5.767], [10.929, 8.592, 3.382], [4.295, 3.041, 9.684], [1.274, 4.238, 10.144], [11.052, 8.124, 6.671], [7.704, 6.937, 7.545], [8.335, 0.472, 10.458], [9.954, 6.183, 5.187], [8.274, 4.496, 3.003], [1.564, 6.223, 3.239], [5.157, 1.687, 6.455], [9.402, 3.545, 9.702], [11.002, 2.827, 7.794], [10.736, 3.377, 4.243], [4.357, 4.1, 6.809], [8.751, 9.719, 7.786], [9.084, 1.29, 2.108], [0.035, 1.349, 10.297], [2.166, 2.308, 7.877], [10.133, 5.58, 8.115], [8.726, 0.978, 8.062], [0.257, 0.063, 6.98], [6.96, 3.642, 8.314]]}}, "structure_relaxed_by_dft": {"cubic_cell_side_angstrom": 11.248, "positions_angstrom": {"C": [[1.107, 3.222, 6.561], [7.023, 3.237, 10.256], [6.99, 3.089, 5.042], [9.117, 10.425, 0.432], [4.915, 11.013, 6.242], [6.5, 5.146, 3.578], [10.99, 4.213, 9.091], [9.634, 11.149, 6.791], [7.958, 2.241, 1.08], [10.105, 11.056, 1.422], [2.674, 3.829, 9.017], [0.795, 0.97, 5.323], [4.219, 2.992, 5.203], [8.893, 4.22, 7.881], [2.237, 5.082, 4.602], [1.084, 9.56, 6.91], [9.08, 0.198, 5.329], [9.116, 3.137, 6.889], [8.116, 4.118, 10.966], [10.002, 8.372, 8.246], [7.014, 1.916, 6.022], [7.563, 0.6, 5.394], [9.251, 7.095, 8.55], [10.341, 10.34, 2.873], [3.681, 1.735, 10.95], [1.517, 8.112, 3.558], [7.193, 1.807, 11.085], [6.376, 5.611, 7.959], [0.994, 2.546, 5.226], [5.121, 2.835, 7.986], [7.494, 8.826, 6.818], [10.115, 8.126, 4.998], [7.245, 9.319, 4.13], [9.368, 3.347, 5.437], [8.203, 6.313, 5.756], [2.893, 4.874, 7.813], [0.185, 0.286, 0.733], [10.449, 7.273, 2.107], [2.407, 2.17, 2.628], [11.057, 5.899, 2.529], [8.301, 3.396, 4.561], [0.768, 1.235, 8.481], [0.612, 2.904, 0.083], [9.551, 1.62, 9.657], [1.503, 6.027, 10.686], [7.84, 2.294, 7.219], [5.56, 5.498, 6.641], [10.558, 2.079, 2.932], [5.342, 2.878, 2.058], [7.797, 10.822, 8.954], [6.07, 3.875, 1.112], [0.026, 6.164, 6.626], [5.726, 3.852, 10.806], [10.176, 5.168, 3.555], [7.723, 3.718, 1.198]], "H": [[2.123, 8.577, 2.767], [6.078, 6.019, 3.08], [3.308, 5.819, 8.193], [5.049, 6.446, 6.392], [6.731, 10.615, 8.854], [1.964, 8.407, 4.511], [5.806, 4.874, 1.447], [10.89, 3.397, 0.314], [2.709, 1.302, 10.691], [4.499, 10.552, 7.147], [4.372, 0.891, 11.055], [7.164, 0.672, 4.354], [3.268, 5.483, 4.64], [5.735, 5.915, 8.802], [10.844, 7.592, 1.132], [2.739, 1.177, 2.99], [3.23, 4.116, 0.961], [8.286, 9.921, 0.955], [4.162, 10.848, 5.459], [0.89, 10.692, 0.668], [6.595, 8.975, 3.322], [1.566, 6.605, 9.754], [1.561, 9.375, 7.885], [0.66, 6.422, 0.006], [5.732, 4.909, 10.511], [11.171, 5.26, 1.642], [9.56, 9.65, 11.032], [1.717, 0.47, 4.989], [7.946, 5.186, 10.756], [2.423, 6.193, 0.003], [6.19, 1.451, 0.082], [5.793, 1.875, 2.005], [9.359, 7.178, 1.969], [1.9, 9.6, 6.18], [2.568, 6.039, 2.134], [10.742, 8.666, 9.013]], "Si": [[10.623, 0.608, 4.132], [5.574, 3.465, 3.863], [3.623, 2.73, 1.339], [2.522, 3.158, 4.32], [6.86, 5.166, 5.357], [8.24, 8.134, 5.239], [8.638, 10.536, 3.704], [0.754, 1.893, 1.699], [1.53, 5.046, 6.437], [6.613, 10.183, 5.787], [10.934, 8.602, 3.377], [4.282, 3.042, 9.705], [1.25, 4.252, 10.155], [11.069, 8.136, 6.649], [7.738, 6.931, 7.529], [8.335, 0.447, 10.469], [9.976, 6.203, 5.174], [8.281, 4.485, 2.99], [1.58, 6.233, 3.229], [5.158, 1.691, 6.448], [9.385, 3.507, 9.713], [11.019, 2.816, 7.79], [10.73, 3.394, 4.225], [4.344, 4.106, 6.815], [8.772, 9.708, 7.797], [9.063, 1.269, 2.138], [0.043, 1.335, 10.294], [2.179, 2.334, 7.903], [10.179, 5.594, 8.096], [8.713, 0.952, 8.07], [0.267, 0.073, 6.97], [6.927, 3.586, 8.333]]}}, "run_times": ["melt and quenches on learned NEPs in LAMMPS, and an anneal on PET-MAD-S 1.6, 6 runs (123 to 125 atoms): 5,979 to 8,429 s each on 4 vCPUs (AMD EPYC).", "r²SCAN+rVV10 relaxation in VASP, 6 runs (123 to 125 atoms): 333 to 1,004 s each on 16 vCPUs (AMD EPYC, Intel Xeon).", "r²SCAN response to a field in VASP, 3 runs (124 to 125 atoms): 605 to 2,212 s each on 16 vCPUs (AMD EPYC, Intel Xeon).", "r²SCAN response to a field in VASP (again, by damped steps, as the Born charges had missed their sum rule), 3 runs (124 to 125 atoms): 5,018 to 11,010 s each on 16 vCPUs (AMD EPYC).", "r²SCAN+rVV10 force constants in VASP, 3 runs (124 to 125 atoms): 824 to 1,303 s each on 16 vCPUs (AMD EPYC).", "r²SCAN+rVV10 elastic constants in VASP, 3 runs (124 to 125 atoms): 1,211 to 2,147 s each on 16 vCPUs (AMD EPYC, Intel Xeon).", "HSE06 levels in VASP, 4 runs (124 to 125 atoms): 114 to 627 s each on 16 vCPUs (AMD EPYC, Intel Xeon).", "r²SCAN optical spectrum in VASP, 4 runs (124 to 125 atoms): 486 to 907 s each on 16 vCPUs (AMD EPYC, Intel Xeon).", "r²SCAN response to a field in VASP, with no result: 58 s on 16 vCPUs (Intel Xeon).", "r²SCAN+rVV10 elastic constants in VASP, with no result, 3 runs: 320 to 1,501 s each on 16 vCPUs (AMD EPYC, Intel Xeon)."]}